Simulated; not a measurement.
{"formula": "Ba3Te2Se", "space_group": "P-3m1", "property": "phonon spectrum", "method": {"name": "harmonic phonons by finite displacements in r²SCAN+rVV10", "program": "The DFT code for the forces and phonopy 4.13 for the interpolation, with our own scripts for the force constants and sums", "known_error": "In our tests of r²SCAN on insulators without moments, the highest optical frequency at Γ, without any longitudinal shift, was typically 1.3% from the measured one (91 crystals) and the entropy at 298 K 1.2% (62), with nine in ten within about 6 and 4%, but one soft polar mode was 30% too low."}, "notes": ["The force constants are from frozen waves at 4 distinct wavevectors, on a superlattice that is at least 9 Å across.", "The LO–TO splitting is from Born charges and ε∞ found by perturbation theory with r²SCAN.", "The optical frequencies at Γ are without the shift of the longitudinal modes.", "On a superlattice under 10 Å across the displacements may be off by 5% or more, since it has few of the long waves on which they rest.", "The sums over the modes are given whether or not the crystal survives to each temperature, and leave out anharmonicity and thermal expansion.", "An instability between the calculated wavevectors could be missed, as could a weak one to a uniform strain.", "The Debye temperature is that of a Debye spectrum with the same mean frequency, and can lie far from the usual one, which rests on the sound waves.", "The dispersion's lines are in the reciprocal axes of the conventional cell, and run from Γ up to the wave that doubles the primitive cell. A point with * is interpolated, which is least sure for the lowest branches, and can make a real mode imaginary. At ζ = 0 the longitudinal modes have their shift for that direction. On a superlattice under 10 Å across, a low mode with * can be off by half or more, as one was in our test of HfVGe.", "The values leave out spin–orbit coupling.", "The remaining notes are on the crystal's structure and ground state.", "The gap in r²SCAN+rVV10 is typically 20 to 30% too narrow, by our tests.", "With spin–orbit coupling a gap in r²SCAN+rVV10 is usually too narrow, so it needn't be nearer the real one than the gap without."], "values": {"has_imaginary_modes": false, "highest_frequency_cm-1": 155, "optical_frequencies_at_gamma_cm-1": [57, 57, 61, 61, 81, 87, 92, 92, 98, 98, 103, 104, 104, 134, 141], "highest_longitudinal_frequency_at_gamma_cm-1": 155, "frequencies_at_zone_boundary_cm-1": {"A": [31, 31, 33, 33, 42, 46, 73, 73, 88, 88, 99, 99, 104, 104, 112, 120, 144, 153], "M": [45, 45, 61, 69, 69, 70, 80, 84, 92, 93, 99, 102, 104, 106, 109, 110, 118, 125], "L": [47, 56, 57, 63, 71, 73, 74, 81, 89, 94, 101, 105, 105, 107, 107, 111, 120, 122]}, "dispersion_cm-1": {"(ζ, 0, 0)": {"ζ = 0": [0, 0, 0, 57, 57, 61, 61, 81, 87, 92, 92, 97, 99, 103, 104, 134, 141, 152], "ζ = 1/8*": [22, 22, 34, 54, 54, 62, 65, 85, 88, 89, 93, 99, 103, 105, 105, 128, 134, 150], "ζ = 1/4*": [40, 43, 51, 54, 57, 65, 70, 86, 88, 96, 98, 101, 102, 106, 111, 114, 120, 143], "ζ = 3/8*": [46, 48, 56, 61, 64, 71, 80, 88, 89, 97, 100, 100, 106, 106, 107, 109, 113, 134], "ζ = 1/2": [45, 45, 61, 69, 69, 70, 80, 84, 92, 93, 99, 102, 104, 106, 109, 110, 118, 125]}, "(ζ, ζ, 0)": {"ζ = 0": [0, 0, 0, 57, 57, 61, 61, 81, 87, 92, 92, 97, 99, 103, 104, 134, 141, 152], "ζ = 1/6*": [42, 52, 53, 55, 63, 69, 72, 83, 84, 94, 101, 101, 106, 109, 111, 111, 115, 139], "ζ = 1/4*": [55, 56, 56, 70, 70, 73, 74, 81, 91, 94, 97, 101, 107, 108, 109, 111, 113, 123], "ζ = 1/3*": [59, 60, 60, 65, 65, 71, 86, 93, 93, 97, 97, 97, 104, 106, 106, 111, 114, 114], "ζ = 1/2": [45, 45, 61, 69, 69, 70, 80, 84, 92, 93, 99, 102, 104, 106, 109, 110, 118, 125]}, "(0, 0, ζ)": {"ζ = 0": [0, 0, 0, 57, 57, 61, 61, 81, 88, 92, 92, 97, 97, 104, 104, 134, 139, 155], "ζ = 1/8*": [8, 8, 11, 53, 53, 65, 65, 74, 91, 91, 93, 98, 98, 104, 104, 132, 140, 154], "ζ = 1/4*": [17, 17, 22, 47, 47, 65, 69, 69, 90, 90, 98, 98, 101, 104, 104, 128, 142, 154], "ζ = 3/8*": [25, 25, 33, 40, 40, 55, 72, 72, 88, 88, 99, 99, 104, 104, 108, 123, 143, 154], "ζ = 1/2": [31, 31, 33, 33, 42, 46, 73, 73, 88, 88, 99, 99, 104, 104, 112, 120, 144, 153]}}, "density_of_states": {"bin_width_cm-1": 10, "percent_of_modes": [0, 0, 1, 2, 6, 10, 12, 8, 9, 14, 22, 10, 3, 2, 1, 0]}, "mean_frequency_cm-1": 87, "mean_frequency_by_element_cm-1": {"Ba": 83, "Te": 85, "Se": 102}, "debye_temperature_of_the_mean_frequency_K": 167, "widest_gap_cm-1": 0, "zero_point_energy_meV_per_atom": 16.2, "vibrational_free_energy_meV_per_atom": {"50 K": 15, "100 K": 6, "200 K": -26, "298 K": -70, "600 K": -251, "1000 K": -551}, "vibrational_entropy_J_per_K_mol_atoms": {"50 K": 9.3, "100 K": 22.4, "200 K": 38.4, "298 K": 48.2, "600 K": 65.4, "1000 K": 78.2}, "isochoric_heat_capacity_J_per_K_mol_atoms": {"50 K": 15.2, "100 K": 21.8, "200 K": 24.1, "298 K": 24.6, "600 K": 24.8, "1000 K": 24.9}, "isochoric_specific_heat_at_298_K_J_per_g_K": 0.197, "mean_on_site_force_constant_N_per_m": {"Ba": 62, "Te": 58, "Se": 51}, "rms_displacement_along_one_axis_at_298_K_Å": {"Ba": 0.108, "Te": 0.109, "Se": 0.11}, "rms_displacement_along_one_axis_at_0_K_Å": {"Ba": 0.041, "Te": 0.042, "Se": 0.048}, "rms_displacement_by_axis_at_298_K_Å": {"Ba": {"c": 0.109, "perpendicular to c": 0.107}, "Te": {"c": 0.109, "perpendicular to c": 0.109}, "Se": {"c": 0.113, "perpendicular to c": 0.109}}}, "structure": {"cell": {"a": 4.859, "c": 11.935}, "sites": [["Ba", "1a", 0, 0, 0], ["Ba", "2d", "1/3", "2/3", 0.3464], ["Te", "2d", "1/3", "2/3", 0.8269], ["Se", "1b", 0, 0, 0.5]], "relaxed_in": "r²SCAN+rVV10", "starting_structure": "a calculated one from the Open Quantum Materials Database"}, "ground_state": {"method": "r²SCAN+rVV10", "program": "dft", "energy_above_hull_meV_per_atom": 11, "magnetic_order": "none"}, "notes_on_the_results": {"notes": ["The zone's boundary is listed only where a wave doubles the cell. The softest mode there has 54% of its kinetic energy on Ba and 46% on Te, and moves the atoms mostly perpendicular to c. Ba moves furthest.", "The spectrum has no gap wider than 6 cm⁻¹."]}, "run_times": {"this_property": ["r²SCAN+rVV10 single point (6 atoms, 192 k-points): 13 s on 4 vCPUs (AMD EPYC).", "r²SCAN+rVV10 single point, 25 runs: from 12 s (6 atoms, 192 k-points) to 26 s (12 atoms, 96 k-points) on 16 vCPUs, summing to 7.8 min.", "r²SCAN DFPT permittivity and Born charges with their ground state (6 atoms, 72 k-points, further k-points of its own for the field's response): 33 s on 4 vCPUs (AMD EPYC).", "phonopy, phonon spectrum and thermal properties from given force constants (6 atoms): 2 s on 4 vCPUs (Intel Xeon).", "phonopy, phonon density of states from given force constants (6 atoms): 1 s on 4 vCPUs (Intel Xeon).", "phonopy, phonon dispersion from given force constants (6 atoms): 2 s on 4 vCPUs (Intel Xeon).", "Together these used 2.1 vCPU-hours."]}}